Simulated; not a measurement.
{"formula": "Sr3GeTe4", "space_group": "Pmn2_1", "property": "orbital make-up of the electronic states", "method": {"name": "r²SCAN+rVV10, with Löwdin's projections of the states", "program": "our DFT code", "known_error": "In our tests on 61 crystals, our DFT code and VASP agreed within 0.05 eV on a centre and 1 point on a share nine times in ten, but another choice of orbitals often changes a share by 10 to 60% of itself, and typically moves a centre by 0.1 eV, or by 0.3 for an early metal's d and 0.7 for a metal's p."}, "notes": ["Our DFT code projects the states on free atoms' orbitals, made orthogonal by Löwdin's method, and our own script averages over energy, so counts and shares are approximate.", "A shell's centre is the mean energy of the middle 80% of its filled states, over all its element's atoms, and its marks are the means around their 10% and 90% points. Its count includes its share of the bonds, so a formally empty shell has one too.", "Energies are from the valence-band top, and states are counted down to −17 eV. A shell may have gaps between its marks, so its centre is a mean and needn't be a level. Weight in a distant band can pull a mark far out, and the centre too.", "The shares of the highest filled and the lowest empty state are means over any states that are degenerate with them. Those within 0.3 eV can differ, since a flatter band nearby can outweigh that state.", "The rest of the states lies in shells that aren't named, such as most elements' outer s, or in no orbital, as between the atoms. Most metals' empty p shells aren't projected on, so their neighbours' counts and shares take in part of that weight.", "The empty d shell of Sr is projected on for the shares, and not for the counts.", "The d shell of Sr is wide enough to take in part of the neighbours' states, so its weight in the filled states can be too high.", "These states are calculated without spin–orbit coupling, which would split Te 5p.", "The remaining notes are on the crystal's structure and ground state.", "The gap in r²SCAN+rVV10 is typically 20 to 30% too narrow, by our tests.", "With spin–orbit coupling a gap in r²SCAN+rVV10 is usually too narrow, so it needn't be nearer the real one than the gap without."], "values": {"filled_shells": {"Ge 4s": {"electrons_per_atom": 1.9, "centre_eV": -6.66, "lower_mark_eV": -10.6, "upper_mark_eV": -0.6}, "Ge 4p": {"electrons_per_atom": 2.1, "centre_eV": null, "lower_mark_eV": null, "upper_mark_eV": -0.8}, "Te 5s": {"electrons_per_atom": 1.8, "centre_eV": -10.0, "lower_mark_eV": -10.7, "upper_mark_eV": -8.8}, "Te 5p": {"electrons_per_atom": 5.1, "centre_eV": -1.44, "lower_mark_eV": -2.7, "upper_mark_eV": -0.5}}, "shares_within_0.3_eV_of_the_valence_band_top_percent": {"Te 5p": 66, "Ge 4s": 13, "Sr 4d": 12, "Ge 4p": 7, "the rest": 2}, "shares_within_0.3_eV_of_the_conduction_band_bottom_percent": {"Ge 4p": 62, "Sr 4d": 12, "Te 5p": 12, "Te 5s": 5, "Ge 4s": 3, "the rest": 6}, "shares_of_the_highest_filled_state_percent": {"Te 5p": 86, "Ge 4s": 6, "Ge 4p": 3, "Sr 4d": 2, "the rest": 3}, "shares_of_the_lowest_empty_state_percent": {"Ge 4p": 65, "Sr 4d": 12, "Te 5p": 9, "Te 5s": 5, "Ge 4s": 3, "the rest": 6}}, "structure": {"cell": {"a": 13.083, "b": 6.605, "c": 6.606}, "sites": [["Sr", "2a", 0, 0.2464, 0], ["Sr", "4b", 0.25, 0.2482, 0.4972], ["Ge", "2a", 0, 0.7878, 0.5395], ["Te", "2a", 0, 0.2075, 0.5031], ["Te", "2a", 0, 0.7496, 0.9589], ["Te", "4b", 0.2405, 0.7488, 0.498]], "relaxed_in": "r²SCAN+rVV10", "starting_structure": "a calculated one from the Alexandria database"}, "ground_state": {"method": "r²SCAN+rVV10", "program": "our DFT code", "energy_above_hull_meV_per_atom": 57, "magnetic_order": "none"}, "notes_on_the_results": {"notes": ["Part of Ge 4p lies far down, among the s bands, which pull its lower mark down to −8.3 eV, and can pull its centre too, which comes out at −2.65 eV, so neither is given as a value."]}, "run_times": {"this_property": ["Our DFT code, r²SCAN+rVV10 single point with density of states, 2 runs (16 atoms, 48 k-points, 405-point k-mesh for the density of states): 1.8 min each on 16 vCPUs (AMD EPYC).", "Of these, the runs added for the analysis of the shells (methods run: r²SCAN+rVV10) used 28 vCPU-minutes.", "Of these, the runs added for the analysis of the band edges (methods run: r²SCAN+rVV10) used 28 vCPU-minutes.", "A calculation may also rest on runs that weren't added for it."]}}